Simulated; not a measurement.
{"formula": "Mn2Pd3In", "space_group": "Cmmm", "property": "optical response and colour of a metal", "method": {"name": "r²SCAN", "program": "dft", "known_error": "In our tests on 21 metals, its reflectance near 633 nm missed the measured one by 4 percentage points in the median, but by 19 to 28 in copper, TiN and AuAl₂, and in an earlier test by 38 in VN."}, "notes": ["The spectrum is that of independent particles, without local fields or spin–orbit coupling. The free electrons' damping isn't calculated, but taken as 0.1 eV. The transitions between bands are smeared by 0.1 eV, and their lifetimes, which would smooth peaks and dips, are left out.", "A reflectance is a flat surface's at normal incidence, and the colour is that of its mirror reflection in daylight. They and ε are means over polarisations. The film is free-standing and has that mean ε, and the sunlight is AM1.5G. The sphere is far smaller than the wavelength, and a value for a range is a mean over photon energy. The dip is the lowest clear local minimum from 390 to 750 nm, and its place is only rough.", "These are the figures of the magnetic order that is given, and can change much with that order. The plasma energy and colour can be far off if the moments are false.", "The lowest plasmon is taken as the first energy at which ε₁ rises through zero with an ε₂ under 2, or under 5 if that zero is sharp. The strongest peak of energy loss can lie far higher. Over 8 eV ε₁ often grazes zero, so the plasmon can be many eV wide, and another zero could have counted. Its energy hasn't been tested against measurement.", "The remaining notes are on the crystal's structure and ground state.", "r²SCAN can give a metal moments that are too large, or that the real one lacks, and can choose the wrong order.", "r²SCAN's large moments on Mn made several metals' volumes over 5% too large in our tests."], "structure": {"cell": {"a": 4.109, "b": 12.45, "c": 3.681}, "sites": [["Mn", "4i", 0, 0.3273, 0], ["Pd", "2c", 0.5, 0, 0.5], ["Pd", "4j", 0, 0.1699, 0.5], ["In", "2a", 0, 0, 0]], "relaxed_in": "r²SCAN", "starting_structure": "a calculated one from the Alexandria database"}, "values": {"unscreened_plasma_energy_of_free_electrons_eV": 3.79, "least_unscreened_plasma_energy_over_polarisations_eV": 2.52, "polarisation_of_plasmon_and_onset": "along c", "lowest_plasmon_eV": 10.14, "interband_onset_eV": null, "reflectance_percent": {"450 nm": 58, "550 nm": 57, "633 nm": 55, "650 nm": 55}, "permittivity_at_633_nm": {"ε1": 3.0, "ε2": 24}, "dip_in_reflectance": {"wavelength_nm": 700, "reflectance_percent": 55}, "interband_ε2": {"0.5 eV": 68, "0.75 eV": 40, "1 eV": 33, "1.25 eV": 26, "1.5 eV": 24, "2 eV": 24, "3 eV": 15, "5 eV": 5.6}, "colour_CIELAB": {"L*": 80, "a*": 0, "b*": -1, "C*": 1}, "sunlight_absorbed_by_an_opaque_piece_percent": 41, "daylight_through_a_10_nm_film_percent": 19, "width_of_hyperbolic_range_eV": 0.0, "absorption_of_a_small_sphere_in_water_um2_per_um3": {"400 to 700 nm": 13, "700 to 1350 nm": 5.1}, "mean_interband_ε2_from_800_to_2500_nm": 35}, "ground_state": {"method": "r²SCAN", "program": "dft", "energy_above_hull_meV_per_atom": 23, "magnetic_order": "antiferromagnetic"}, "notes_on_the_results": {"notes": ["The free electrons' plasma energy is 3.79 eV (3.3 along a, 2.5 along b and 5.1 along c). The plasmon is given for light polarised along c, where the crystal conducts best. That polarisation's ε₁ first rises through zero at 1.42 eV, but with an ε₂ of 16 that is too damped to count as a plasmon. The lowest zero that is sharp, or has little loss, is the plasmon at 10.14 eV.", "For light polarised along c, the ε₂ of the transitions between bands is already over 1 at 0.3 eV, the lowest energy that is looked at, so no onset is given. A clear window, in which it stays under 1 just above the plasmon, is looked for only where the plasmon lies under 5 eV.", "At 633 nm, by axis, ε is −2.1 + 18i along a, 5.4 + 32i along b and 5.9 + 22i along c. Depending on the polarisation, it reflects 54% along a, 59% along b and 52% along c, a contrast of 7 points.", "The absorption of a small sphere of it in water has no strong, clear peak between 0.5 and 5 eV, but rises to 87 μm² per μm³ by 5 eV. The sphere's plasmon needs ε₁ near −3.5 and a small ε₂.", "From 0.3 eV, the lowest energy that is looked at, to 2.26 eV, ε₁ is negative for one polarisation and positive for another. But to count as hyperbolic it has to be larger in size than ε₂ in both, and no such range is 0.05 eV wide. Within that stretch it comes nearest at 1.23 eV, where ε is −6.6 + 36i along a, 15 + 27i along b and −9.7 + 17i along c."]}, "run_times": {"this_property": ["r²SCAN single point with independent-particle optics (6 atoms, 864 k-points, 432-point k-mesh for the optics, 105 bands, k·p interpolation between the k-points, spin-polarised): 5.4 min on 4 vCPUs (Intel Xeon)."]}}